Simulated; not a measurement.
{"material": "amorphous Si₃N₄", "defect": "Se in place of Si", "method": "These results are calculated by density functional theory, in the hybrid HSE06 unless a key names another functional. The film is modelled by 6 periodic cells, with no surface, which were chosen from 32 for a low energy, a wide gap and few dangling bonds. First learned NEP potentials quenched them from the melt at about 20 K/ps and a chosen density, with springs against gas molecules, and the learned PET-MAD-S 1.6 annealed those. r²SCAN then aged each by keeping whichever of over 100 local disturbances lowered it, and r²SCAN+rVV10 relaxed it to zero stress. Plain r²SCAN then relaxed its atoms once more. Each site is a random Si atom of a cell. The film only relaxes about the defect, and isn't melted or annealed with it, so an impurity that was there during growth may be bonded otherwise. Our plane-wave PAW DFT code relaxed each charge at fixed volume and spin, first in r²SCAN (500 eV) from distorted starts and from the neighbouring charges' structures, and then in HSE06 (450 eV) from the best of those, at Γ. Spin–orbit coupling and zero-point motion are left out. Charged cells have Kumagai and Oba's correction, and vertical levels that of Gake et al., both in our own code, with the film's dielectric constants from perturbation theory in r²SCAN, at Γ in one to three of its cells.", "known_error": "In our tests, mostly on vacancies, H and main-group guests in oxides and nitrides, a site's thermodynamic level in HSE06 moved by 0.05 eV in VASP at the same structures (root mean square), by 0.2 in a cell four times as large, and by 0.2 with 60% more starts, which moved a mean of six sites by 0.1. Most hardly moved, and a few by 1 eV or more. Those starts moved HSE06's vertical levels by 0.4 eV, and formation energies in both HSE06 and r²SCAN by 0.2, apart from two sites in Si₃N₄. Where we compared them, HSE06's gaps of such cells lay from about 1.5 eV under measured ones (SiO₂ and AlN) to about 1 over (Nb₂O₅), so whether a level near an edge is in a real film's gap isn't settled.", "check_against_measurements": "We found no measured level of an identified defect in an amorphous nitride. In HSE06, eleven vertical levels in amorphous oxides were 0.9 eV from measured absorption, photoemission and detrapping energies (root mean square), which misses our bar of 0.6, though an absorption also has the attraction that these leave out. The error in a change was 1.2 eV, against 2.1 for predicting none. HSE06's thermodynamic levels in two silicate glasses failed against redox potentials in melts: under 80% of pairs were in order, and changes were worse than predicting none. A melt compensates each charge and these cells don't, and the errors follow the defect's charge, by about 1 eV for each unit.", "definitions": "A level is the Fermi level at which two relaxed charges are equal in energy, whatever barrier lies between them. A vertical level keeps the atoms of its first charge, and has no attraction between electron and hole. Each method's edges are its own highest filled and lowest empty levels of the same cell with nothing added. They can be tail states, and they and the film's own traps can lie on the miscoordinated atoms that a fast quench leaves. U is the level at which a charge gains an electron less that at which it loses one. It is given only at sites where every carrier is on or beside the defect, and the spin on the Se changes in both steps with no bond between anions made or broken, so its mean needn't be the difference of the mean levels. A carrier counts as spread if under about half of it lies in a sphere of 15 atoms' volume. So small a cell can't hold a shallow, hydrogen-like state. A state with no unpaired electron is spin-restricted. Each method has its own state of each charge, which is the lowest that it found, except that one with a spread carrier has to be 0.7 eV lower to count, and one with a carrier trapped elsewhere 0.5 eV. Charges that weren't tried can be lower, as the film itself can trap further carriers. A bond is any contact within 0.45 Å of the covalent radii's sum that no third atom bridges at over 80°. Formation energies have the Fermi level at the method's own valence edge, and exchange atoms with trigonal Se and Si. They leave out what the glass itself gained, where undoing the defect shows a gain. If the Se held all the change, its formal valence would be the charge plus 4. An atom's spin or share is that in its Voronoi cell.", "charges_tried": ["+2", "+1", "0", "−1"], "site": "6 of 6", "place_angstrom": [3.48, 2.45, 9.13], "bonds_of_the_Si_that_was_there_in_r2scan": "N at 1.74, N at 1.77, N at 1.81, N at 1.92 Å", "the_host_cells_atoms_by_number_of_bonds_in_r2scan": {"N": {"2": 1, "3": 60, "4": 3}, "Si": {"4": 46, "5": 2}}, "structure_before_relaxing_made_from_the_r2scan_host": {"lattice_angstrom": [[10.866, -0.088, 0.295], [-0.088, 10.494, 0.04], [0.295, 0.04, 10.724]], "positions_angstrom": {"N1": [0.56, 8.47, 8.02], "N2": [6.77, 1.31, 4.65], "N3": [5.46, 4.02, 6.15], "N4": [11.08, 0.32, 6.67], "N5": [6.6, 5.44, 7.87], "N6": [0.58, 2.93, 6.94], "N7": [1.44, 10.17, 0.39], "N8": [7.88, 6.0, 10.3], "N9": [8.5, 2.17, 2.71], "N10": [9.16, 0.1, 4.57], "N11": [7.4, 5.54, 5.11], "N12": [8.8, 4.0, 6.97], "N13": [10.14, 1.67, 0.5], "N14": [2.56, 9.46, 6.2], "N15": [0.53, 8.18, 5.36], "N16": [10.78, 8.97, 2.85], "N17": [2.85, 3.93, 5.92], "N18": [7.27, 5.29, 2.46], "N19": [3.77, 9.6, 8.88], "N20": [6.74, 8.08, 8.52], "N21": [9.9, 2.83, 4.82], "N22": [2.49, 5.02, 10.79], "N23": [3.82, 8.86, 0.98], "N24": [2.73, 0.16, 2.77], "N25": [8.17, 10.1, 2.03], "N26": [4.64, 6.51, 2.17], "N27": [5.17, 9.72, 3.69], "N28": [9.37, 2.07, 8.68], "N29": [5.74, 4.02, 1.01], "N30": [5.74, 1.39, 2.04], "N31": [5.2, 10.49, 7.02], "N32": [3.22, 2.82, 1.86], "N33": [2.08, 2.42, 10.16], "N34": [2.97, 1.57, 7.5], "N35": [4.16, 4.04, 8.75], "N36": [0.48, 3.46, 2.01], "N37": [10.99, 0.88, 2.86], "N38": [0.36, 0.39, 8.91], "N39": [8.87, 3.8, 0.54], "N40": [10.94, 6.4, 10.22], "N41": [3.0, 8.14, 3.52], "N42": [2.31, 6.0, 8.01], "N43": [2.71, 6.46, 5.18], "N44": [4.73, 4.79, 3.91], "N45": [5.19, 7.09, 4.96], "N46": [8.89, 6.88, 6.83], "N47": [2.33, 7.55, 10.11], "N48": [9.02, 7.32, 1.6], "N49": [9.65, 6.61, 4.09], "N50": [7.03, 9.1, 5.88], "N51": [7.68, 1.71, 10.8], "N52": [6.64, 2.66, 8.36], "N53": [9.05, 9.47, 7.54], "N54": [0.88, 6.53, 1.98], "N55": [0.31, 5.39, 5.89], "N56": [9.08, 8.6, 9.98], "N57": [6.46, 8.27, 0.68], "N58": [6.57, 10.36, 9.38], "N59": [4.82, 1.87, 10.21], "N60": [4.96, 6.52, 9.99], "N61": [7.26, 7.85, 3.43], "N62": [4.25, 1.96, 4.33], "N63": [1.7, 2.18, 4.42], "N64": [8.2, 1.24, 6.52], "Si65": [0.89, 9.34, 6.56], "Si66": [2.95, 9.13, 10.43], "Si67": [10.32, 6.74, 5.67], "Si68": [1.88, 3.47, 0.88], "Si69": [6.73, 0.32, 6.06], "Si70": [2.07, 5.41, 6.33], "Si71": [3.76, 9.37, 2.68], "Si72": [5.75, 5.49, 5.22], "Si73": [10.85, 1.45, 8.01], "Si74": [4.27, 3.53, 5.05], "Si75": [6.41, 1.53, 9.67], "Si76": [9.79, 2.87, 1.7], "Si77": [5.62, 3.99, 7.84], "Si78": [1.17, 6.35, 0.41], "Si79": [1.11, 10.22, 2.11], "Si80": [9.62, 10.22, 3.07], "Si81": [3.46, 5.54, 9.41], "Si82": [9.39, 6.96, 10.65], "Si83": [1.24, 7.14, 8.8], "Si84": [5.44, 9.52, 8.44], "Si85": [6.53, 6.42, 9.26], "Si86": [8.01, 6.3, 3.68], "Si87": [8.48, 1.75, 4.43], "Si88": [5.54, 5.07, 2.37], "Si89": [2.92, 1.78, 3.28], "Si90": [7.44, 4.7, 0.83], "Si91": [7.69, 8.43, 1.91], "Si92": [6.12, 8.46, 4.52], "Si93": [4.84, 7.47, 0.77], "Si94": [11.19, 2.34, 3.77], "Si95": [7.95, 5.44, 6.74], "Si96": [9.18, 2.37, 10.31], "Si97": [10.43, 7.3, 2.68], "Si98": [4.79, 2.54, 1.08], "Si99": [10.35, 3.78, 6.24], "Si100": [3.87, 6.66, 3.83], "Si101": [8.17, 2.56, 7.61], "Si102": [7.41, 8.99, 9.97], "Si103": [7.93, 8.29, 7.11], "Si104": [7.45, 1.14, 1.7], "Si105": [10.16, 9.35, 8.9], "Si106": [2.25, 8.09, 5.03], "Si107": [3.48, 10.44, 7.3], "Si108": [5.49, 0.96, 3.66], "Si109": [2.04, 2.47, 6.17], "Si110": [0.99, 1.05, 10.33], "Si111": [9.46, 0.06, 6.2], "Se112": [3.48, 2.45, 9.13]}}, "gap_in_hse06_ev": 3.91, "gap_in_r2scan_ev": 3.02, "levels": [{"charges": "+2/+1", "above_valence_edge_in_hse06_ev": -0.14, "below_conduction_edge_in_hse06_ev": 4.05, "above_valence_edge_in_r2scan_ev": -0.64, "notes_on_hse06": ["Here it lies below the valence edge, so charge +2 is at best metastable.", "Here a carrier lies mainly on the film's atoms beyond the defect's first neighbours at charge +2 and +1, in a trap that the film has anyway or that the defect made."]}, {"charges": "+1/0", "above_valence_edge_in_hse06_ev": 0.17, "below_conduction_edge_in_hse06_ev": 3.75, "above_valence_edge_in_r2scan_ev": -0.33, "notes_on_hse06": ["Here a carrier lies mainly on the film's atoms beyond the defect's first neighbours at charge +1, in a trap that the film has anyway or that the defect made."]}, {"charges": "0/−1", "above_valence_edge_in_hse06_ev": 2.29, "below_conduction_edge_in_hse06_ev": 1.62, "above_valence_edge_in_r2scan_ev": 1.56}], "vertical_levels": [{"from_charge": "0", "to_charge": "−1", "above_valence_edge_in_hse06_ev": 3.96, "below_conduction_edge_in_hse06_ev": -0.05, "notes_on_hse06": ["Here it lies within the conduction band."]}, {"from_charge": "−1", "to_charge": "0", "above_valence_edge_in_hse06_ev": 0.75, "below_conduction_edge_in_hse06_ev": 3.16}], "states_in_hse06": [{"charge": "+2", "unpaired_electrons": 2, "carriers": "some trapped elsewhere in the film", "formation_energy_in_r2scan_ev": 6.09, "correction_included_in_hse06_ev": 0.93, "bonds_of_the_added_Se": "N at 1.79, N at 1.80, N at 1.84 Å", "atoms_with_most_spin": [{"atom": "N54", "spin": 0.78, "from_the_added_atom_angstrom": 6.0, "bonds": "Si at 1.68, Si at 1.70 Å"}, {"atom": "N34", "spin": 0.75, "from_the_added_atom_angstrom": 2.8, "bonds": "Si at 1.70, Si at 1.72 Å"}], "other_minima": [{"uncorrected_energy_over_this_in_hse06_ev": 1.2, "unpaired_electrons": 0, "carriers": "some spread over the cell"}], "unpaired_electrons_tried_in_either_method": [0, 2], "starts": {"HSE06": 2, "r²SCAN": 13}, "largest_force_ev_per_angstrom": 0.014, "relaxed_positions_of_atoms_that_moved_over_0.15_angstrom": {"N14": [2.56, 9.22, 6.17], "N34": [2.67, 1.2, 6.93], "N35": [4.25, 4.11, 8.91], "N59": [4.93, 1.88, 10.39], "N63": [1.67, 2.25, 4.27], "Si98": [4.87, 2.61, 1.21], "Si107": [3.48, 10.27, 7.16], "Si109": [1.92, 2.41, 5.97], "Se112": [3.64, 2.41, 9.25]}}, {"charge": "+1", "unpaired_electrons": 1, "carriers": "some trapped elsewhere in the film", "lowest_of_the_charges_tried_at_fermi_levels": "below 0.17 eV", "formation_energy_in_r2scan_ev": 5.45, "correction_included_in_hse06_ev": 0.33, "bonds_of_the_added_Se": "N at 1.80, N at 1.81, N at 1.87 Å", "atoms_with_most_spin": [{"atom": "N54", "spin": 0.77, "from_the_added_atom_angstrom": 6.0, "bonds": "Si at 1.68, Si at 1.70 Å"}], "unpaired_electrons_tried_in_either_method": [1], "starts": {"HSE06": 2, "r²SCAN": 15}, "largest_force_ev_per_angstrom": 0.017, "relaxed_positions_of_atoms_that_moved_over_0.15_angstrom": {"N14": [2.58, 9.22, 6.17], "N34": [2.65, 1.27, 7.03], "N35": [4.25, 4.09, 8.9], "N59": [4.97, 1.9, 10.43], "Si98": [4.88, 2.61, 1.23], "Si107": [3.42, 10.36, 7.14], "Si109": [1.98, 2.39, 6.03], "Se112": [3.67, 2.35, 9.25]}}, {"charge": "0", "unpaired_electrons": 0, "carriers": "on or beside the defect", "lowest_of_the_charges_tried_at_fermi_levels": "above 0.17 eV and below 2.29 eV", "formation_energy_in_r2scan_ev": 5.12, "bonds_of_the_added_Se": "N at 1.80, N at 1.82, N at 1.86 Å", "unpaired_electrons_tried_in_either_method": [0, 2], "starts": {"HSE06": 1, "r²SCAN": 17}, "largest_force_ev_per_angstrom": 0.015, "relaxed_positions_of_atoms_that_moved_over_0.15_angstrom": {"N14": [2.58, 9.22, 6.17], "N34": [2.65, 1.27, 7.03], "N35": [4.24, 4.12, 8.91], "N59": [4.97, 1.91, 10.43], "Si98": [4.88, 2.62, 1.24], "Si107": [3.42, 10.37, 7.15], "Si109": [1.98, 2.39, 6.02], "Se112": [3.67, 2.38, 9.25]}}, {"charge": "−1", "unpaired_electrons": 1, "carriers": "on or beside the defect", "lowest_of_the_charges_tried_at_fermi_levels": "above 2.29 eV", "formation_energy_in_r2scan_ev": 6.69, "correction_included_in_hse06_ev": 0.1, "bonds_of_the_added_Se": "N at 1.81, N at 1.85 Å", "atoms_with_most_spin": [{"atom": "Se112", "spin": 0.47}, {"atom": "N35", "spin": 0.29, "from_the_added_atom_angstrom": 2.4, "bonds": "Si at 1.64, Si at 1.69 Å"}], "unpaired_electrons_tried_in_either_method": [1], "starts": {"HSE06": 2, "r²SCAN": 14}, "largest_force_ev_per_angstrom": 0.017, "relaxed_positions_of_atoms_that_moved_over_0.15_angstrom": {"N14": [2.58, 9.22, 6.17], "N33": [2.04, 2.31, 10.39], "N34": [2.68, 1.26, 7.01], "N35": [4.37, 4.31, 8.85], "N59": [4.94, 1.87, 10.44], "Si98": [4.86, 2.63, 1.21], "Si107": [3.43, 10.35, 7.15], "Si109": [1.99, 2.39, 6.03], "Se112": [3.49, 2.1, 9.32]}}]}